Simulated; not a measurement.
{"formula": "GdPt2Ge2", "space_group": "P4/nmm", "property": "relaxed structure and formation energy", "method": {"name": "r²SCAN", "program": "our DFT code", "known_error": "On alloys and other crystals with few anions or none in our tests, it missed measured formation enthalpies by 0.05 eV per atom and volumes by 1.5% on average. Its competing phases and elements may have used one too. Put on one zero, their energies agreed within 0.13 meV per atom in nine of ten, but about one magnetic run in fifty ended in another state."}, "notes": ["A learned potential took the relaxation's first steps, and DFT finished it. No distortion of lower symmetry was looked for, except any that an order of spins or orbitals brings, so the crystal may be unstable against one.", "The values with spin–orbit coupling rest on a further run, with no atom moved and the spins started along c. All the others leave it out. In our tests on six compounds, our DFT code and VASP differed by 0.01 eV per atom on average in the coupling's effect on the formation energy.", "The hull is built from a list of measured and predicted phases of these elements, in the same method. Most of those were relaxed by a learned potential and then loosely by DFT, which in a few left the potential's cell as it was.", "In our tests the cohesive energies of 22 transition metals missed by 0.4 eV per atom on average, and a compound carries its elements' errors in proportion.", "The states at the Fermi level are averaged over about 0.1 eV.", "A label such as Pt1 counts that element's sites, in the structure's order.", "The formation energy is relative to ferromagnetic hcp Gd, fcc Pt and diamond Ge.", "r²SCAN can choose the wrong magnetic order in a metal."], "caution": "Some of these results are doubtful; see the notes after them.", "structure": {"origin_choice": 2, "cell": {"a": 4.313, "c": 9.997}, "sites": [["Gd", "2c", 0.25, 0.25, 0.2513], ["Pt", "2a", 0.75, 0.25, 0], ["Pt", "2c", 0.25, 0.25, 0.625], ["Ge", "2b", 0.75, 0.25, 0.5], ["Ge", "2c", 0.25, 0.25, 0.8682]], "relaxed_in": "r²SCAN", "before_relaxation": {"source": "a calculated one from the Open Quantum Materials Database", "space_group": "P4/nmm", "origin_choice": 2, "cell": {"a": 4.329, "c": 10.123}, "sites": [["Gd", "2c", 0.25, 0.25, 0.249], ["Pt", "2a", 0.75, 0.25, 0], ["Pt", "2c", 0.25, 0.25, 0.627], ["Ge", "2b", 0.75, 0.25, 0.5], ["Ge", "2c", 0.25, 0.25, 0.8685]]}}, "values": {"formation_energy_eV_per_atom": -0.933, "energy_above_hull_meV_per_atom": 15, "cohesive_energy_eV_per_atom": 5.56, "band_gap_eV": 0.0, "states_at_fermi_level_per_eV_per_atom": 0.48, "unenhanced_sommerfeld_coefficient_mJ_per_K2_per_mol_of_atoms": 1.13, "density_g_per_cm3": 12.37, "volume_Å3_per_atom": 18.59, "magnetic_order": "antiferromagnetic", "kind_of_order_is_decided_in_this_method": true, "net_moment_μB_per_formula_unit": 0.0, "formation_energy_with_spin_orbit_eV_per_atom": -0.918, "band_gap_with_spin_orbit_eV": 0.0, "states_at_fermi_level_with_spin_orbit_per_eV_per_atom": 0.49, "dimensions_of_bonding": 3, "is_polar": false, "nearest_neighbours_Å": {"Pt–Ge": 2.43, "Gd–Ge": 3.28}, "neighbours": {"Gd": "8 Ge (4 at 3.28 and 4 at 3.29 Å) and 8 Pt (4 at 3.29 and 4 at 3.31 Å) [1 more Ge at 3.83 Å]", "Pt1": "4 Ge at 2.53 Å, 4 Pt at 3.05 Å and 4 Gd at 3.31 Å", "Pt2": "5 Ge (1 at 2.43 and 4 at 2.49 Å) and 4 Gd at 3.29 Å", "Ge1": "4 Pt at 2.49 Å, 4 Ge at 3.05 Å and 4 Gd at 3.29 Å", "Ge2": "5 Pt (1 at 2.43 and 4 at 2.53 Å) and 4 Gd at 3.28 Å [1 more Gd at 3.83 Å]"}, "lowest_mixture_of_other_formulas": [{"formula": "Gd3Pt4Ge6", "space_group": "P2_1/m", "share_of_atoms": 0.52, "formation_energy_eV_per_atom": -0.935, "structure_is_by_analogy": true}, {"formula": "GdPt3Ge2", "space_group": "C2/m", "share_of_atoms": 0.48, "formation_energy_eV_per_atom": -0.882, "structure_is_by_analogy": true}], "energy_above_that_mixture_meV_per_atom": -24}, "notes_on_the_results": {"notes": ["The crystal lies 15 meV per atom above another structure of this formula, one built by analogy with a form of LaPt₂Ge₂, in space group P2_1/c. That structure has a formation energy of −0.948 eV per atom and 18.6 Å³ per atom, and is listed with 20 atoms in its primitive cell. On its own mesh of k-points, that structure's gap is zero in r²SCAN.", "The relaxed crystal is itself among the listed phases, one built by analogy with a form of YPt₂Ge₂.", "In its magnetic order, a distortion strains the crystal by up to 0.2%, which is averaged out in the structure that is given."]}, "run_times": {"relaxation_and_ground_state": ["Our DFT code, r²SCAN single point, 3 runs (10 atoms, spin-polarised): from 17 s (64 k-points) to 23 s (256 k-points, light settings) on 4 vCPUs (AMD EPYC), summing to 59 s.", "Our DFT code, r²SCAN single point, 8 runs (spin-polarised): from 11 s (10 atoms, 486 k-points) to 43 s (20 atoms, 256 k-points) on 16 vCPUs (AMD EPYC), summing to 2.9 min.", "Our DFT code, r²SCAN relaxation, 3 runs (spin-polarised): from 17 s (10 atoms, 196 k-points, 7 steps) to 85 s (20 atoms, 256 k-points, 5 steps) on 16 vCPUs (AMD EPYC), summing to 2.0 min.", "Our DFT code, r²SCAN single point with band energies (20 atoms, 256 k-points, bands at 138 k-points, spin-polarised): 98 s on 16 vCPUs (AMD EPYC).", "Our DFT code, r²SCAN single point with density of states (20 atoms, 75 k-points, 600-point k-mesh for the density of states, spin-polarised): 46 s on 16 vCPUs (AMD EPYC).", "Our DFT code, r²SCAN+SOC single point with density of states (20 atoms, 75 k-points, 600-point k-mesh for the density of states): 28 min on 16 vCPUs (AMD EPYC).", "Together these used 9.5 vCPU-hours."]}}